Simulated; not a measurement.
{"formula": "Ge2TeSe", "space_group": "Pm", "property": "point defect", "of": {"defect": "interstitial Te"}, "method": {"name": "HSE06 supercell at one k-point, with the atoms held where r²SCAN+rVV10 left them after a search in PBEsol, and corrected for its size", "program": "VASP 6.6.1, with our DFT code for the band gap and the permittivities, and pydefect 0.10.1 for the correction", "known_error": "This sort of defect wasn't checked systematically, but donors' levels deeper than 0.1 eV were 0.3 eV from measured ones on average, and anion vacancies' 0.5 eV; those tests had no host whose gap r²SCAN closes."}, "notes": ["Only its likeliest places were calculated, so a lower one may have been missed. Only the nearest neighbours are listed, so longer bonds may be left out."], "caution": "Some of these results are doubtful; see the notes after them.", "values": {"host_band_gap_eV": 0.2, "stable_charges": [0], "further_charges_may_be_stable": true, "transition_levels": []}, "structure": {"cell": {"a": 4.276, "b": 4.045, "c": 5.91, "beta": 94.32}, "sites": [["Ge", "1a", 0, 0, 0], ["Ge", "1b", 0.4645, 0.5, 0.4688], ["Te", "1a", 0.9223, 0, 0.5162], ["Se", "1b", 0.3965, 0.5, 0.03]], "relaxed_in": "r²SCAN+rVV10", "starting_structure": "an ordered model of a disordered alloy, made by putting other elements into a structure from the Materials Project or the Crystallography Open Database and relaxing it with the learned potential PET-OMat"}, "ground_state": {"method": "r²SCAN+rVV10", "program": "our DFT code", "energy_above_hull_meV_per_atom": 58, "magnetic_order": "none"}, "notes_on_the_results": {"notes": ["Charges from 0 to −2 were calculated, in a supercell of 48 atoms whose images lie 11.1 Å apart. There, at one mean-value k-point, away from Γ, VASP relaxed 13 defect structures with PBEsol, and then, with r²SCAN+rVV10, the best at each charge that the defect held. A relaxation stops, often at its first step in the second functional, once it is predicted to gain under 4 meV more in the first or 8 meV in the second, and that gain is counted. One that runs out of steps may have up to 50 meV left. The size correction (after Kumagai and Oba) uses a static permittivity of 37 to 99 by axis, from our DFT code's perturbation theory with r²SCAN. That functional gives this crystal next to no gap, so the permittivity is a rough one, from a coarse k-mesh that avoids the points of high symmetry.", "VASP then ran HSE06 on three of the defect's structures and on the perfect cell, with the atoms held. Those are the states that were stable in r²SCAN or might become so, and the hybrid hasn't tested any other charge. The valence-band top is the perfect cell's highest level, moved by r²SCAN's step from its k-point to the true top, and the gap of 0.2 eV is HSE06's by our DFT code. Spin–orbit coupling is left out, and may narrow that gap by up to a few tenths of an eV.", "The defect is neutral at every Fermi level, with no level found in the gap. No positive state was found to be stable in the gap. No negative state was found to be stable in the gap (though the crossing (0/−2) lies only 0.10 eV inside the conduction band).", "Counting from the valence-band top, the study from r²SCAN+rVV10's energies, in the same gap, has (0/−2) at 0.18 eV.", "At a charge of 0, it has 1 Se at 2.54 Å, 3 Ge at 2.72 to 2.98 Å and 1 Te at 3.25 Å, and one Se atom has moved 1.4 Å away from it.", "No run was made at a positive charge, since the search stops where PBEsol shows no level of the defect's own for more holes, so such a state isn't ruled out.", "In r²SCAN+rVV10 the crystal's bands meet or nearly do, so its step to the valence-band top is rough.", "The remaining notes are on the crystal's structure and ground state.", "The ground state's bands, in r²SCAN+rVV10, touch or overlap only slightly, and that functional can close a real gap."]}, "run_times": {"this_property": ["Our DFT code, r²SCAN single point, 2 runs (4 atoms): 5 s (90 k-points) and 8 s (350 k-points) on 4 vCPUs (AMD EPYC).", "Our DFT code, r²SCAN single point with band energies, 6 runs (4 atoms): from 6 s (216 k-points, bands at 20 k-points) to 15 s (216 k-points, bands at 339 k-points) on 4 vCPUs (AMD EPYC), summing to 53 s.", "Our DFT code, r²SCAN single point with band energies (4 atoms, 216 k-points, bands at 2,024 k-points): 24 s on 16 vCPUs (AMD EPYC).", "Our DFT code, HSE06 single point with band energies, 4 runs (4 atoms, 168 k-points): from 54 s (bands at 3 k-points) to 3.1 min (bands at 9 k-points) on 16 vCPUs, summing to 6.4 min.", "Our DFT code, r²SCAN DFPT permittivity and Born charges with their ground state (4 atoms, 72 k-points): 79 s on 4 vCPUs (AMD EPYC).", "Our DFT code, r²SCAN DFPT Γ-point phonons with their ground state (4 atoms, 72 k-points): 3.1 min on 4 vCPUs (AMD EPYC).", "pydefect, finite-size charge corrections, 8 runs: 2 to 3 s each on 4 vCPUs, summing to 21 s.", "Its runs, timed or not, include those on the perfect crystal, and the semilocal search for the defect's structures."]}}